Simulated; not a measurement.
{"formula": "ScUO4", "space_group": "P2_1/c", "property": "altermagnetism and spin splitting", "method": {"name": "r²SCAN+U (U = 1 eV on uranium)", "program": "dft", "known_error": "Its classing of a given order agreed with a second analysis for all 137 antiferromagnets in our tests, so it is as sure as the calculated order and structure."}, "notes": ["In the calculated order, spins are opposed in all of the U–U pairs at 3.92 Å and in none at 4.97 Å. The real crystal's pattern can be another.", "The values leave out spin–orbit coupling.", "The remaining notes are on the crystal's structure and ground state.", "The moments on uranium are the spins alone, without the orbital moment, which opposes the spin and is usually as large or larger. The real moments on uranium, and their order, may be quite different, or they may vanish.", "In our tests on UO₂, CeO₂ and CeF₃, the gap in r²SCAN+U was about 1 to 3 eV too narrow (against the measured gaps in Chen and Kaltsoyannis, J. Phys. Chem. C 126, 11426, 2022; Lukens et al., Chemical Science, 2023; and Itoh et al., Journal of Luminescence, 2009).", "With spin–orbit coupling a gap in r²SCAN+U is usually too narrow, so it needn't be nearer the real one than the gap without.", "r²SCAN+U can choose the wrong magnetic order, or give one to a crystal that really has none."], "caution": "Some of these results are doubtful; see the notes after them.", "structure": {"cell": {"a": 5.889, "b": 4.974, "c": 6.049, "beta": 112.28}, "sites": [["Sc", "2a", 0, 0, 0], ["U", "2d", 0.5, 0, 0.5], ["O", "4e", 0.158, 0.1921, 0.3454], ["O", "4e", 0.3412, 0.6859, 0.6465]], "relaxed_in": "r²SCAN+U (U = 1 eV on uranium)", "starting_structure": "a guess, made by putting other elements into another crystal's structure, and relaxing or resizing it with learned potentials"}, "values": {"is_altermagnet": false, "largest_spin_moment_within_a_sphere_μB": 0.89, "best_other_order_less_best_altermagnet_meV_per_magnetic_atom": -0.4}, "ground_state": {"method": "r²SCAN+U", "program": "dft", "energy_above_hull_meV_per_atom": 13, "magnetic_order": "antiferromagnetic"}, "notes_on_the_results": {"notes": ["It isn't an altermagnet, since a translation takes one spin's atoms to the other's, which makes the two spins' bands the same at every k-point. Of the orders that were searched, the best altermagnet lies within 0.5 meV per U of it, which is too close to rank. That compares the best order of each sort on the structure and k-points of the search's rougher runs, and so leaves out what each gains by relaxing.", "The remaining notes are on the crystal's structure and ground state.", "The crystal lies 13 meV per atom above another structure of this formula, one from our own calculations in space group P2_1/c too but with its atoms arranged differently."]}}